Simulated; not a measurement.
{"material": "amorphous Ge₁₆Se₈₄", "family": "infrared chalcogenide glasses", "design": {"base": "Se", "second": "Ge", "second_percent": 16, "third": null, "third_percent": 0, "fourth": null, "fourth_percent": 0}, "nominal_atomic_percent": {"Ge": 16.0, "Se": 84.0}, "method": "One cell of this glass, which learned potentials quenched from the melt and DFT then relaxed. One cell's values scatter about the glass's. The melts were cooled under a load, which was chosen to bring six trial glasses near their measured densities. So fast a quench leaves more disorder than a real glass has, and the composition may really crystallise or unmix. VASP then calculated the cells in r²SCAN+rVV10 at one k-point, without spin. A cell counts as relaxed if no force is over 0.15 eV/Å. A learned potential proposes how the ions follow a strain or a field, and directions in which it slides are pinned. That can leave one cell's modulus a fifth too high. The moduli are Voigt's averages, an upper bound. Neighbours are counted within 0.4 Å of the sum of their covalent radii but not across four-membered rings, and their means are over the atoms. The mean bond length averages each kind of bond's median. The formation energy is from the elements' crystals and molecules, whose runs had their own cutoff and k-meshes, with no correction. The electrons' responses are plain r²SCAN's. The spectrum is of independent electrons on a finer mesh, with the empty bands raised by HSE06's shift. Tauc's line is fitted where α is 100,000 to 400,000 per cm. The index is at 1550 nm, from that spectrum alone. The index leaves out the defects' absorption, below the Tauc gap or under 0.25 eV in r²SCAN. A nearly gapless cell's index can be a fifth from the others'.", "check_against_measurements": {"summary": "Against measurements on chalcogenide films and glasses, this method's mean error, and its root-mean-square error in a change, were: density 3% low and 4% (32 cases, and 1 with no value); Young's modulus 14% low and 20% (32 cases); index 7% high and 11% (18 cases); dielectric constant κ 4% high and 24% (8 cases, and 2 with no value); Tauc gap 22% low and 29% (27 cases). Over amorphous materials of all sorts, they were 1% high and 2% for 50 bond lengths, and 1% high and 13% for 53 coordination numbers. Between like materials the Tauc gap did no better than predicting no change. There were too few cases to judge dielectric constant κ. No formation energy or thermal conductivity was compared.", "properties": {"density": {"bar": "met", "least_change_taken_as_resolved": "10%"}, "Young's modulus": {"bar": "missed, with an error in a change of 20%, against a bar of 13% and 44% for predicting no change", "least_change_taken_as_resolved": "22%"}, "refractive index": {"bar": "missed, with an error in a change of 11%, against a bar of 3.5% and 22% for predicting no change", "least_change_taken_as_resolved": "13%"}, "mean bond length": {"bar": "missed, with an error in a change of 2.7% among films, against a bar of 2% and 22% for predicting no change", "least_change_taken_as_resolved": "4%"}, "mean coordination number": {"bar": "missed, with an error in a change of 13% (15% among films), against a bar of 10% and 69% for predicting no change", "least_change_taken_as_resolved": "17%"}}, "failed": {"Tauc gap, between like materials": "an error in a change of 29%, against a bar of 9% and 24% for predicting no change"}}, "atoms_in_the_cell": {"Ge": 16, "Se": 84}, "density_g_per_cm3": 4.23, "youngs_modulus_gpa": 12.723, "mean_coordination": 2.32, "mean_bond_length_angstrom": 2.375, "formation_energy_ev_per_atom": -0.058, "static_dielectric_constant": 7.97, "refractive_index": 2.545, "tauc_gap_ev": 1.675, "bulk_modulus_gpa": 11.214, "shear_modulus_gpa": 4.853, "electronic_dielectric_constant": 6.483, "hse06_gap_between_levels_at_gamma_ev": 1.945, "failures": [], "structure_from_the_learned_potential": {"cubic_cell_side_angstrom": 14.453, "positions_angstrom": {"Ge": [[11.034, 2.504, 4.568], [10.216, 13.824, 5.812], [14.372, 7.408, 0.235], [8.988, 3.876, 14.41], [8.625, 10.915, 5.553], [3.6, 12.242, 11.716], [8.674, 9.573, 12.531], [10.779, 6.577, 8.829], [11.378, 5.975, 1.467], [13.184, 9.115, 9.661], [6.27, 8.369, 6.431], [1.998, 1.261, 0.68], [3.382, 1.407, 7.943], [11.507, 3.158, 9.816], [9.694, 12.44, 14.114], [1.056, 10.631, 10.985]], "Se": [[1.37, 4.869, 12.235], [4.894, 7.811, 0.903], [6.026, 3.655, 11.858], [2.278, 13.337, 0.437], [11.322, 1.283, 6.599], [9.326, 6.974, 2.072], [1.552, 12.931, 10.749], [3.529, 7.253, 4.005], [13.757, 0.709, 3.198], [8.894, 7.335, 11.766], [12.156, 7.032, 13.95], [12.844, 14.283, 9.385], [13.493, 3.26, 8.542], [10.861, 0.858, 10.17], [9.357, 10.896, 10.68], [12.87, 8.609, 6.398], [6.71, 5.925, 3.861], [6.406, 9.625, 0.933], [8.213, 6.178, 0.168], [4.607, 13.057, 6.072], [9.115, 12.401, 7.361], [1.311, 5.402, 9.934], [9.869, 4.562, 4.818], [11.646, 4.063, 11.992], [12.559, 6.902, 10.325], [0.258, 9.774, 0.488], [7.19, 2.473, 0.666], [13.719, 0.499, 12.9], [7.839, 13.261, 0.933], [11.052, 3.636, 1.089], [8.394, 0.13, 4.525], [1.371, 12.512, 3.964], [5.987, 6.003, 6.178], [3.529, 4.284, 0.436], [13.268, 10.241, 2.256], [1.01, 9.325, 9.006], [8.609, 8.648, 6.176], [9.871, 4.372, 8.615], [4.84, 0.688, 5.04], [5.518, 1.869, 6.964], [9.27, 3.66, 12.054], [6.595, 11.535, 4.5], [1.747, 2.503, 6.567], [11.349, 13.654, 0.829], [5.69, 1.647, 10.702], [13.367, 13.08, 14.257], [0.159, 14.091, 5.186], [2.13, 2.159, 2.905], [10.118, 10.131, 14.337], [2.718, 13.612, 7.488], [13.254, 10.362, 11.673], [4.357, 10.925, 8.554], [5.234, 9.506, 4.582], [11.867, 10.063, 7.916], [2.94, 10.018, 12.306], [4.027, 3.582, 2.613], [12.856, 6.268, 3.293], [3.359, 1.659, 10.32], [4.752, 5.167, 8.818], [14.324, 2.112, 0.012], [14.406, 1.535, 9.838], [11.817, 12.453, 4.726], [3.804, 2.167, 13.883], [0.36, 5.902, 2.041], [7.408, 0.531, 13.811], [0.274, 10.429, 4.091], [2.337, 7.914, 5.91], [8.9, 7.961, 9.428], [2.989, 8.554, 2.004], [9.78, 1.23, 2.983], [3.162, 6.739, 9.602], [11.576, 6.611, 6.591], [5.416, 12.297, 10.137], [6.454, 10.268, 13.132], [5.529, 8.858, 8.679], [6.585, 5.267, 10.24], [4.29, 13.469, 13.649], [7.79, 3.906, 3.789], [0.867, 6.143, 6.375], [2.733, 4.598, 6.266], [9.16, 12.967, 11.827], [13.279, 2.917, 3.817], [10.176, 11.077, 3.755], [1.636, 7.046, 13.102]]}}, "structure_relaxed_by_dft": {"cubic_cell_side_angstrom": 14.518, "positions_angstrom": {"Ge": [[11.251, 2.25, 4.434], [9.839, 13.806, 5.616], [14.374, 7.826, 0.371], [9.24, 3.952, 14.403], [7.866, 11.044, 5.565], [3.835, 12.22, 11.603], [8.666, 9.591, 12.6], [10.802, 6.873, 8.7], [11.498, 6.05, 1.519], [13.222, 9.52, 9.328], [5.896, 8.223, 6.671], [2.01, 1.101, 0.468], [4.382, 1.549, 8.344], [11.504, 3.318, 9.68], [9.747, 12.482, 14.208], [1.184, 10.958, 10.491]], "Se": [[1.215, 5.053, 13.133], [5.37, 7.202, 1.002], [6.169, 4.294, 12.272], [2.118, 13.269, 14.511], [11.322, 0.925, 6.443], [9.379, 6.857, 2.199], [2.047, 13.199, 10.347], [3.644, 6.406, 4.079], [13.838, 0.26, 3.326], [9.034, 7.394, 11.746], [12.217, 7.257, 14.128], [12.262, 14.308, 9.443], [13.344, 3.051, 8.203], [10.603, 1.2, 10.397], [9.418, 10.948, 10.778], [12.638, 8.984, 6.195], [6.964, 5.792, 4.336], [6.377, 9.356, 0.989], [8.41, 6.232, 0.162], [5.163, 14.338, 5.306], [8.503, 12.658, 7.202], [0.847, 4.778, 10.799], [10.387, 4.435, 4.828], [11.926, 4.3, 11.814], [12.724, 7.273, 10.007], [0.303, 10.158, 0.621], [7.384, 2.572, 0.566], [13.625, 0.71, 12.862], [7.913, 13.375, 0.952], [11.317, 3.733, 0.965], [8.275, 0.392, 4.237], [1.711, 12.53, 4.653], [5.972, 5.858, 6.56], [3.461, 4.185, 0.486], [13.714, 10.655, 2.632], [0.93, 9.731, 8.47], [8.16, 8.893, 6.484], [9.83, 4.681, 8.681], [5.167, 2.165, 5.318], [6.31, 2.498, 7.362], [9.544, 4.025, 12.034], [5.635, 11.357, 4.822], [2.405, 2.883, 8.272], [11.615, 13.441, 0.816], [6.755, 2.411, 10.971], [13.396, 13.11, 13.85], [14.452, 13.819, 5.438], [2.445, 1.698, 2.781], [10.054, 10.152, 14.442], [3.798, 14.012, 7.226], [13.484, 10.802, 11.317], [4.875, 11.118, 8.442], [4.864, 9.081, 4.667], [11.756, 10.507, 7.737], [2.863, 10.065, 11.911], [4.346, 3.058, 2.357], [12.922, 6.273, 3.386], [4.755, 1.184, 10.664], [4.312, 5.353, 9.325], [14.306, 1.942, 0.217], [14.145, 1.168, 9.417], [11.112, 12.149, 4.48], [3.548, 2.282, 13.599], [0.448, 6.36, 2.17], [7.456, 0.566, 13.872], [0.744, 10.399, 4.36], [2.229, 7.157, 5.767], [8.903, 8.17, 9.454], [3.187, 7.428, 1.887], [9.972, 1.106, 2.773], [2.228, 6.375, 9.826], [11.226, 7.077, 6.367], [5.878, 11.953, 10.373], [6.366, 10.018, 13.249], [4.797, 8.737, 8.72], [5.991, 6.119, 10.775], [4.334, 13.25, 13.687], [8.1, 3.815, 4.339], [0.723, 5.301, 5.974], [2.067, 3.431, 5.946], [9.233, 13.032, 11.93], [13.531, 2.536, 3.77], [9.213, 11.119, 3.575], [1.486, 7.382, 13.216]]}}, "run_times": ["melt and quench on a learned NEP in LAMMPS, and an anneal on PET-MAD-S 1.6, 6 runs (100 atoms): 1,034 to 1,225 s each on 4 vCPUs (AMD EPYC).", "r²SCAN+rVV10 relaxation in VASP, 6 runs (100 atoms): 461 to 2,660 s each on 16 vCPUs (AMD EPYC, Intel Xeon).", "r²SCAN response to a field in VASP, 4 runs (100 atoms): 1,039 to 2,802 s each on 16 vCPUs (AMD EPYC, Intel Xeon).", "r²SCAN+rVV10 force constants in VASP, 4 runs (100 atoms): 502 to 746 s each on 16 vCPUs (AMD EPYC, Intel Xeon).", "r²SCAN+rVV10 elastic constants in VASP, 6 runs (100 atoms): 768 to 1,265 s each on 16 vCPUs (AMD EPYC, Intel Xeon).", "HSE06 levels in VASP, 4 runs (100 atoms): 193 to 287 s each on 16 vCPUs (AMD EPYC, Intel Xeon).", "r²SCAN optical spectrum in VASP, 4 runs (100 atoms): 425 to 730 s each on 16 vCPUs (AMD EPYC, Intel Xeon)."]}